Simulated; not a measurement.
{"formula": "Gd2GaGe", "space_group": "Amm2", "property": "orbital make-up of the electronic states", "method": {"name": "r²SCAN, with Löwdin's projections of the states", "program": "our DFT code", "known_error": "In our tests on 61 crystals, our DFT code and VASP agreed within 0.05 eV on a centre and 1 point on a share nine times in ten, but another choice of orbitals often changes a share by 10 to 60% of itself, and typically moves a centre by 0.1 eV, or by 0.3 for an early metal's d and 0.7 for a metal's p."}, "notes": ["Our DFT code projects the states on free atoms' orbitals, made orthogonal by Löwdin's method, and our own script averages over energy, so counts and shares are approximate.", "A shell's centre is the mean energy of the middle 80% of its filled states, over all its element's atoms, and its marks are the means around their 10% and 90% points. Its count includes its share of the bonds, so a formally empty shell has one too.", "r²SCAN puts Gd's filled 4f states about 3 eV too high, and its empty ones too low.", "Energies are from the Fermi level, and states are counted down to −12 eV, or −17 for Gd 5d, Ga 4s, Ga 4p, Ge 4s and Ge 4p. A shell may have gaps between its marks, so its centre is a mean and needn't be a level. Weight in a distant band can pull a mark far out, and the centre too.", "Densities of states are of both spins, and are converged to about 5%, except beside narrow peaks and in dips. Those at the Fermi level are averaged over about 0.1 eV, so beside a steep edge they take in its tail.", "The rest of the states lies in shells that aren't named, such as most elements' outer s, or in no orbital, as between the atoms. Most metals' empty p shells aren't projected on, so their neighbours' counts and shares take in part of that weight.", "The d shell of Gd is wide enough to take in part of the neighbours' states, so its weight in the filled states and at the Fermi level can be too high.", "These states are calculated without spin–orbit coupling, which would split Gd 4f.", "The remaining notes are on the crystal's structure and ground state.", "r²SCAN can choose the wrong magnetic order in a metal."], "caution": "The crystal's structure or ground state is in some doubt; see the notes after the results.", "values": {"filled_shells": {"Gd 5d": {"electrons_per_atom": 2.1, "centre_eV": -1.97, "lower_mark_eV": -6.6, "upper_mark_eV": -0.4}, "Gd 4f": {"electrons_per_atom": 7.0, "centre_eV": -5.42, "lower_mark_eV": -5.5, "upper_mark_eV": -5.4}, "Ga 4s": {"electrons_per_atom": 1.1, "centre_eV": -6.33, "lower_mark_eV": -9.5, "upper_mark_eV": -3.1}, "Ga 4p": {"electrons_per_atom": 2.2, "centre_eV": -2.2, "lower_mark_eV": -6.9, "upper_mark_eV": -0.6}, "Ge 4s": {"electrons_per_atom": 1.3, "centre_eV": -8.64, "lower_mark_eV": -9.8, "upper_mark_eV": -5.1}, "Ge 4p": {"electrons_per_atom": 3.0, "centre_eV": -2.5, "lower_mark_eV": -5.6, "upper_mark_eV": -1.2}}, "states_at_the_fermi_level_per_eV_per_atom": 0.36, "mean_states_per_eV_per_atom_in_ranges_from_the_fermi_level": {"−1.5 to 0 eV": 0.62, "−0.3 to 0 eV": 0.36, "0 to 0.3 eV": 0.39, "0 to 1.5 eV": 0.65}, "shares_at_the_fermi_level_percent": {"Gd 5d": 74, "Ga 4p": 13, "Ge 4p": 6, "Gd 4f": 2, "Ga 4s": 1, "the rest": 4}, "states_at_the_fermi_level_per_eV_per_atom_of_its_element": {"Gd 5d": 0.53, "Gd 4f": 0.017, "Ga 4s": 0.008, "Ga 4p": 0.19, "Ge 4s": 0.006, "Ge 4p": 0.084}}, "structure": {"cell": {"a": 4.043, "b": 4.324, "c": 10.904}, "sites": [["Gd", "2a", 0, 0, 0], ["Gd", "2b", 0.5, 0, 0.2834], ["Ga", "2a", 0, 0, 0.7164], ["Ge", "2b", 0.5, 0, 0.5677]], "relaxed_in": "r²SCAN", "starting_structure": "a calculated one from the Open Quantum Materials Database"}, "ground_state": {"method": "r²SCAN", "program": "our DFT code", "energy_above_hull_meV_per_atom": 0, "magnetic_order": "ferromagnetic", "kind_of_order_is_decided_in_this_method": false}, "notes_on_the_results": {"notes": ["Within 1.5 eV of the Fermi level the density of states, per eV and atom and averaged over about 0.1 eV, is highest (2.72) at the upper end of that range. Within 1.5 eV of the Fermi level it is lowest (0.35) at −0.15 eV.", "The remaining notes are on the crystal's structure and ground state.", "The magnetic order is undecided, since the lowest states are too close to rank with confidence."]}, "run_times": {"this_property": ["Our DFT code, r²SCAN single point with density of states (4 atoms, 9×9×9 k-mesh, 16×16×16 k-mesh for the density of states, spin-polarised): 2.1 min on 16 vCPUs (Intel Xeon)."]}}